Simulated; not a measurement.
{"formula": "GaAlN2", "space_group": "P3m1", "property": "barrier to an ion's migration", "of": {"ion": "Al", "charge": 3, "mechanism": "vacancy", "path": "the easiest"}, "method": {"name": "r²SCAN in a supercell, on paths from nudged elastic bands in the learned potential PET-MAD", "program": "The DFT code, with UPET 0.3.1 and ASE 3.30 for the paths", "known_error": ""}, "notes": ["The barrier is the least energy, above the lowest form of one isolated vacancy, at which the hops that were found join into an endless path. The energy to make the vacancy, its binding to other defects, and zero-point motion are left out.", "The supercell has 72 atoms and repeats every 9.4 Å, with the crystal's lattice held. The vacancy is made by removing Al³⁺, against a uniform background charge, so no polaron goes with it. A real vacancy may take a lower charge than that.", "The potential's own figures come from structures that the learned potential PET-MAD relaxed and DFT didn't. The potential was trained on r²SCAN, and has no notion of charge.", "Within one search, any second potential only recalculates the energies, with no atom moved, and its figures aren't given here.", "Fixed settings of the search for hops, unless a run says otherwise: BFGS relaxes the defect's forms to 0.015 eV/Å or for 150 steps, whichever comes first. Each hop is first relaxed halfway along, in up to 5 of the roomiest ways past the atoms in between. Only hops that may bear on a barrier, and a few more, get a band, by one of those ways. Another way gets one only if its middle lies below that band's top, so a lower way can be missed. A band starts with 5 to 9 images between its ends, and has springs of 1 eV/Å² and the improved tangent. FIRE moves it to 0.3 eV/Å or for 25 steps, and then, with its top image climbing and looser limits for the others, to 0.04 eV/Å or for 80 steps. A band that passes a resting place is split there. A top image that hasn't settled is then moved on its own, by BFGS. A hop is given up if its ends relax to other places, if over 0.12 eV/Å is left on its top image, or if an atom jumps over 2.2 Å between images. In a larger cell BFGS relaxes each form and saddle to 0.01 eV/Å or for 110 steps, with a saddle kept from moving along its unstable mode, or along its band if none is found. It counts as lost there if its fastest atom's distance to one of its 4 nearest neighbours changes by over 0.3 Å. Any band still running 120 minutes into the search is stopped, and so is any relaxation at 180 minutes.", "Fixed settings of the denser bands in PET-MAD: up to 12 hops that still have no saddle, and may decide the easiest path or the barrier that was asked for, get such bands from two starts, and keep the lower. Those have 7 to 35 images between their ends, whatever number the run has set, and springs of 5 eV/Å². FIRE moves them whole for up to 250 steps, and only then do their top images climb, by BFGS. They are given up 220 minutes into the search, and in this potential the search's other two limits on time are 180 minutes longer than usual.", "Fixed settings of DFT's correction of a hop: it takes up to 10 quasi-Newton steps, which start from the potential's force constants and move no atom over 0.2 Å. They end once the next is predicted to change the energy by under 0.02 eV, or 0.06 after the last that is allowed, and that change is added. A saddle whose first forces reach 0.15 eV/Å (rms) is also tested by a step off it, if any step is left.", "The remaining notes are on the crystal's structure and ground state.", "The gap in r²SCAN is typically 20 to 30% too narrow, by our tests."], "caution": "Some of these results are doubtful; see the notes after them.", "structure": {"cell": {"a": 3.143, "c": 5.093}, "sites": [["Ga", "1a", 0, 0, 0], ["Al", "1b", "1/3", "2/3", 0.498], ["N", "1a", 0, 0, 0.3851], ["N", "1b", "1/3", "2/3", 0.8698]], "relaxed_in": "r²SCAN", "starting_structure": "a calculated one from the Materials Project"}, "values": {"barrier_eV": 2.36, "path_crosses_the_crystal": "in the ab plane", "hops_calculated_in_DFT": [{"between": "two Al sites", "length_Å": 3.14, "direction": "along a", "saddle_above_the_lowest_form_eV": 2.36}], "neighbours_of_the_moving_ion": {"at_the_limiting_saddle": "1 N at 1.77 Å, 4 more N at 2.15 to 2.26 Å and 1 Al at 2.58 Å", "nearest_other_atom_there": "Ga at 2.73 Å", "nearest_N_there_had_they_not_moved": "1.54 Å", "nearest_N_when_it_is_on_its_lattice_site": "4 at 1.90 Å"}, "by_the_learned_potential_alone": {"barrier_without_size_correction_eV": null, "energies_along_the_limiting_hop_without_size_correction_eV": [0.0, 0.12, 0.64, 1.12, 0.97, 1.23, 1.43, 1.28, 0.98, 1.12, 0.73, 0.2, 0.0], "limiting_hop_bows_by_Å": 0.5}}, "ground_state": {"method": "r²SCAN", "program": "dft", "energy_above_hull_meV_per_atom": 8, "magnetic_order": "none"}, "notes_on_the_results": {"notes": ["The barrier isn't corrected for the strain between the defect and its periodic copies, which is often worth 0.1 eV. The potential's correction, from a cell of 216 atoms (13.9 Å), wasn't applied, since the potential misses r²SCAN's energy for a form or saddle here by over 0.2 eV. With the larger cell's energies, the potential's own barrier would go from 1.43 to 2.13 eV. No elastic band was run there, and its forms and saddles were only relaxed again, so one of them may have turned into another. By a sum over point charges, the charge's interaction with its copies makes the barrier too high by about 2.1 eV divided by the static permittivity, which wasn't calculated.", "In the potential, and before any correction for the cell's size, the limiting hop has a resting place on the way, 0.46 eV below the saddle.", "On the potential's vacancy and saddle, r²SCAN found forces of 0.70 eV/Å (rms). Relaxing them in r²SCAN moved atoms by up to 0.69 Å. That took 2 steps for the vacancy and 5 steps for the saddle.", "No barrier is given for all three directions, since the search in the learned potential found no path in all three directions among the hops of up to 6.3 Å that it screened. It dropped 2 of those, for lying over about 5 eV halfway or for sliding to another resting place. Longer hops weren't tried.", "The potential's own barrier has no value, since the top of a hop that may decide the barrier changes from 1.43 to 2.13 eV between supercells of 72 and 216 atoms. Taken as they stand, its energies give 1.43 eV in this supercell.", "The search follows a limited number of forms and hops, and can miss a lower path. Of 3 candidate hops, 1 was followed to a saddle."]}, "run_times": {"this_property": ["The learned potential PET-MAD, relaxations and nudged elastic bands for a vacancy's hops, then single points of the smaller cell in PET-OMat (71 atoms, at least 1 path, minima and saddles relaxed again with 215 atoms): 2.2 min on 16 vCPUs (Intel Xeon).", "The learned potential PET-MAD, finite-difference Hessian to precondition DFT's steps, 2 runs (71 atoms): 95 s to 1.7 min each on 4 vCPUs (AMD EPYC).", "r²SCAN single point, 2 runs (71 atoms, 1 k-point, charged cell): 17 to 18 s each on 4 vCPUs (AMD EPYC).", "r²SCAN single point, 8 runs (71 atoms, 1 k-point, charged cell): 15 to 18 s each on 4 vCPUs (AMD EPYC), summing to 2.2 min.", "Together these used 60 vCPU-minutes."]}}